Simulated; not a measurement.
{"formula": "Mg2SbN", "space_group": "R-3m", "property": "Bader charges", "method": {"name": "r²SCAN, with Bader's analysis of the density", "program": "our DFT code", "known_error": "In our tests on over 100 crystals, our DFT code's and VASP's mean charges of an element differed by 0.01 e in the median, and by about 0.3 e at most, in perchlorates, where our DFT code's match a calculation with all the electrons."}, "notes": ["A Bader charge is not an oxidation state: in a salt it's usually smaller, and in an alloy it also counts how the atoms share the space.", "Our own script averages the atoms' charges, and gives any maximum of the density on a bond between two like atoms of a non-metal or metalloid to those atoms.", "Electrons between the atoms, as in an electride, count as an atom's unless the density has a maximum there.", "The values leave out spin–orbit coupling."], "structure": {"cell": {"a": 3.25, "c": 21.877}, "sites": [["Mg", "6c", 0, 0, 0.2129], ["Sb", "3a", 0, 0, 0], ["N", "3b", 0, 0, 0.5]], "relaxed_in": "r²SCAN", "starting_structure": "a calculated one from the Alexandria database"}, "values": {"mean_charges_e": {"Mg": 1.67, "Sb": -0.85, "N": -2.49}, "mean_basin_volumes_Å3": {"Mg": 5.6, "Sb": 34.8, "N": 20.7}}, "ground_state": {"method": "r²SCAN", "program": "our DFT code", "energy_above_hull_meV_per_atom": 35, "magnetic_order": "none"}, "run_times": {"this_property": ["Our DFT code, r²SCAN single point with Bader charges (4 atoms, 3,200 k-points): 12 s on 4 vCPUs (AMD EPYC)."]}}